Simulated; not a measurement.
{"formula": "Sr2Ca3P4", "space_group": "P2_1/c", "property": "electronic permittivity and Born charges", "method": {"name": "HSE06 perturbation theory, with the ions held, on the structure from r²SCAN", "program": "dft", "known_error": "In our tests of HSE06 on 19 crystals without moments, the electronic permittivity was typically 2% from the measured one, and at worst 35% too low."}, "notes": ["The indices and the reflectance, at normal incidence, hold well below the gap and above the vibrations, and the polarisability is by Clausius and Mossotti's relation. A single permittivity is a mean over directions, and the single index and the reflectance follow from the mean electronic permittivity. The principal indices are listed lowest first, and the birefringence is their spread.", "Tensors have x along a and y in the plane of a and b, and a Born tensor is that of the atom at its site's listed position, with a row for each direction of the field. An element's sites are numbered in the structure's order.", "The structure's stability wasn't tested in HSE06.", "The remaining notes are on the crystal's structure and ground state.", "The gap in r²SCAN is typically 20 to 30% too narrow, by our tests."], "caution": "Some of these results are doubtful; see the notes after them.", "structure": {"cell": {"a": 8.281, "b": 7.725, "c": 7.675, "beta": 113.98}, "sites": [["Sr", "4e", 0.3084, 0.1805, 0.4505], ["Ca", "2a", 0, 0, 0], ["Ca", "4e", 0.2844, 0.6518, 0.2859], ["P", "4e", 0.0054, 0.106, 0.6074], ["P", "4e", 0.3939, 0.5364, 0.6762]], "relaxed_in": "r²SCAN", "starting_structure": "a guess, made by putting other elements into another crystal's structure, and relaxing or resizing it with learned potentials"}, "values": {"electronic_permittivity": 7.41, "refractive_index": 2.72, "principal_refractive_indices": [2.689, 2.733, 2.742], "birefringence": 0.052, "reflectance_below_the_gap": 0.214, "electronic_polarisability_Å3_per_formula_unit": 36.5, "electronic_permittivity_tensor": [[7.33, 0, -0.13], [0, 7.47, 0], [-0.13, 0, 7.42]], "born_charges_e": [{"site": "Sr", "mean": 2.31, "tensor": [[2.18, 0.14, -0.03], [0.03, 2.36, -0.15], [0.12, -0.04, 2.37]]}, {"site": "Ca1", "mean": 2.38, "tensor": [[2.52, -0.03, 0.12], [-0.25, 2.3, 0.24], [0.09, -0.38, 2.32]]}, {"site": "Ca2", "mean": 2.09, "tensor": [[2.14, -0.09, 0.09], [-0.14, 2.04, -0.13], [-0.02, -0.08, 2.08]]}, {"site": "P1", "mean": -2.35, "tensor": [[-2.29, -0.09, -0.03], [-0.12, -2.36, 0.13], [-0.05, 0.12, -2.38]]}, {"site": "P2", "mean": -3.24, "tensor": [[-3.29, 0.11, -0.08], [-0.07, -3.19, 0.1], [-0.1, -0.23, -3.23]]}]}, "ground_state": {"method": "r²SCAN", "program": "dft", "energy_above_hull_meV_per_atom": 0, "magnetic_order": "none"}, "notes_on_the_results": {"notes": ["Where the gap without exact exchange is narrow or closed, as it is here, HSE06's electronic permittivity can be far off."]}, "run_times": {"this_property": ["HSE06 single point (18 atoms, 3×3×3 k-mesh): 26 s on 16 vCPUs (AMD EPYC).", "HSE06 DFPT permittivity and Born charges with their ground state (18 atoms, 3×3×3 k-mesh, further k-points of its own for the field's response): 1.9 min on 32 vCPUs (AMD EPYC).", "Together these used 67 vCPU-minutes."]}}